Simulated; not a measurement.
{"property": "core-level binding energies and their shifts (XPS)", "surface": "Si₀.₅Ge₀.₅(100)-(2×1), with one H on each dimer atom", "species": "AlMe3 (trimethylaluminium), after a reaction on the surface. It is split into C2H6Al (bonded to the surface's Ge) and CH3 (bonded to the surface's Si). Within the adsorbate 1 Al–C bond opened. Within the slab 1 Ge–Si bond opened.", "structure_from": "r²SCAN+rVV10 in our DFT code relaxed it, after a search with a learned potential. That search was for the whole adsorbate and met this product on the way, so other products may lie lower, and the barrier to it wasn't calculated. In that functional it lies at -0.95 eV from the clean slab and the free adsorbate.", "series": ["Core levels of the products of the adsorption of the methylaluminium chlorides on Si₀.₅Ge₀.₅(100)-(2×1), with one H on each dimer atom, changing the number of Cl", "Core levels of the products of the adsorption of compounds of Al on Si₀.₅Ge₀.₅(100)-(2×1), with one H on each dimer atom, changing the ligands", "Core levels of the products of the adsorption of the compounds MMe3 on Si₀.₅Ge₀.₅(100)-(2×1), with one H on each dimer atom, changing the central atom M", "Core levels of the products of the adsorption of AlMe3 on H-ended (100) faces, changing the semiconductor", "Core levels of the products of the adsorption of AlMe3 on Si₀.₅Ge₀.₅(100), changing how the surface is ended"], "slab": "The slab was cut from the bulk crystal, with 7 atomic layers and an H-capped back. The lowest 2 layers and their H are held. Here its cell has 28 Si, 28 Ge, 33 H, Al and 3 C in all, on 1.22 nm², which makes 0.82 of the added species per nm². The alloy is one random arrangement, with each layer half Ge and every dimer Si–Ge, whereas Ge gathers at a real face.", "definition": "A binding energy is the energy that takes one electron out of that atom's core shell, with the other electrons relaxed and the nuclei held, as in the main line of an X-ray photoelectron spectrum (XPS). It counts from the clean face's vacuum level, with the substrate's own lines held where they are on the clean face, as spectra are aligned in practice. A measured spectrum counts from the sample's Fermi level, and so lies several eV lower, so it's the distances between the lines here, the substrate's included, that compare with one. A shift is this line less the other, so that a positive one is a higher binding energy. Its initial-state part is the change in the depth of the shell's Kohn–Sham level without a hole, and its final-state part is the rest, which is negative where the hole is better screened. Satellites, multiplets and vibrations are left out.", "method": "Plane-wave PAW DFT in VASP 6.6.1, in r²SCAN, HSE06 and PBEsol, all on that one structure, with a cutoff of 450 eV, real-space projectors, Gaussian smearing of 0.05 eV, a shifted 2×2 mesh, and the Coulomb kernel cut off across the vacuum. The PAW files are Si_GW, Ge_d, H, Al_GW and C. Each energy is the difference of two self-consistent total energies, with and without the hole (ΔSCF). The hole is spherical and has no spin, and the rest of the core is frozen. The runs have no spin. The electron leaves the slab. Our own classical correction turns the thin slab, with a hole in every cell, into a thick solid with one hole. It treats the hole as a charge in a layered dielectric (after Komsa and Pasquarello, Phys. Rev. Lett. 110, 095505, 2013), whose permittivity is the slab's own answer to a field in r²SCAN. With a hole the bands' fillings are held, with few or no empty bands, so VASP's warnings of too few bands and of their order are expected. The energy is minimised until a step gains under 3 meV, or for at most 16 steps (twice, if those still gain over 30), in PBEsol from the ground state's orbitals, and then in each other functional from the last one's. That aims at the state which grows out of the ground state, though where the hole pulls an empty level down, electrons can drift into it. Ge's 3d shell is in the valence, so a hole in its 3p shell stands in for one in 3d. HSE06 took one point of that mesh, plus r²SCAN's change from there to the whole mesh. Charges are Bader's, from critic2, and count the hole's own. They're only a rough guide to a shift, since a hole makes its atom's basin swell, and the border between two atoms of one element moves easily. So a species' gain of Bader electrons overstates what the hole draws from the slab, most of all where its atom is bonded to the surface. A bond here is a distance within about 0.4 Å of the sum of two covalent radii. For H that is 0.3 Å, so a line's fragment may be named without an H that bridges to the surface.", "scale": "The calculation gives only differences, so each functional is made to match one measured line of each element, which no shift depends on: Al 2p3/2 at 72.7 eV from the Fermi level in aluminium (as given by Preobrajenski et al., 2021), with HSE06 made to match r²SCAN on AlCl3 gas instead; C 1s at 290.84 eV in CH4 gas (as given by Wang and Chong, 2025); Si 2p3/2 at 107.1 eV in SiH4 gas (our estimate from the 107.3 eV that Ozaki et al., 2016 give for Si 2p, which we take for the doublet's centre); Ge 3d5/2 at 36.85 eV in GeH4 gas (our estimate from the unresolved doublet's 36.9 eV in Perry and Jolly, 1973, on a later calibration). ", "known_errors": "Our lab check was on bare and ended faces of Si, Ge, diamond and SiC, small organic molecules on Si and Ge, and bare III–V faces. r²SCAN missed 31 measured shifts between two lines of one element in one sample by 0.12 eV on average, or 25% of their mean size (HSE06 by 0.12 eV and PBEsol by 0.14 eV), and by 0.6 at most, and had the right sign in 24 of the 25 of 0.2 eV or more. It missed 6 distances between lines of unlike elements by 0.17 eV on average, or 0.06% (HSE06 by 0.16 eV and PBEsol by 0.24 eV), and by 0.3 at most. In a change of those from one species or surface to another it missed by 0.23 eV, or 25% of the changes' mean size. That met our own marks. It had no case like this one, with such a species on this sort of substrate, so these values' errors may be larger. The scale of Al is set in a metallic crystal, and carries over to other materials less well. On such scales r²SCAN's binding energies of gases were off from measurements by -0.1 to +0.1 eV for Sn, -1.2 to -0.3 eV for Ti, -1.1 to -0.3 eV for Cr, +0.3 to +0.4 eV for Fe and +0.2 to +0.9 eV for Co (at most 0.3%), and no other element was tested. A distance between such a line and another element's has that error too, and shifts between like compounds should be surer. On the molecules by which we chose the PAW files, r²SCAN's shifts differed on average from those of all-electron PySCF, whose whole core relaxes, by 0.15 eV for Al (6%; 6 molecules; 0.09 eV in the final-state part alone), 0.05 eV for C (1%; 10 molecules; 0.03 eV in the final-state part alone), 0.18 eV for Si (7%; 6 molecules; 0.11 eV in the final-state part alone) and 0.04 eV for Ge (1%; 5 molecules; 0.10 eV in the final-state part alone). In tests on a few insulators and semiconductors, a line moved by 0.03 eV on average and 0.16 at most with the holes twice as far apart, at the same coverage (21 holes, in PBEsol); by 0.03 eV on average and 0.10 at most with a thicker slab (9 holes, in PBEsol); by 0.01 eV on average and 0.08 at most with a finer k-mesh (15 holes, in PBEsol); by 0.03 eV on average and 0.13 at most with a cutoff of 600 eV and exact projectors (9 holes, in r²SCAN). Between our thin slabs of one compound, the distance of the substrate's own lines from each other varies by up to about 0.4 eV (0.7 in SrTiO₃). No shift of a surface species from a free molecule was checked against measurements, and such a one also has the error of the face's vacuum level. The lines are for this coverage, and include the field of the species in the other cells. In three PBEsol tests outside metals, a quarter of the coverage moved a line by 0.14 to 0.37 eV, or 14 to 27% of the species' change to the vacuum level. A line also depends on its structure: bonds 0.02 Å shorter moved one molecule's Hf 4f by 0.22 eV.", "substrate": {"about": "Its own lines are of a hole on one atom near the clean slab's middle, which is only 4 Å under its outermost atoms, moved by their initial-state shifts to the mean of that element's atoms there.", "binding_energy_eV": {"Si 2p3/2": {"r²SCAN": 103.95, "HSE06": 104.0, "PBEsol": 104.08}, "Ge 3d5/2": {"r²SCAN": 33.63, "HSE06": 33.68, "PBEsol": 33.69}}, "standard_deviation_of_those_atoms'_levels_in_r²SCAN_eV": {"Si": 0.18, "Ge": 0.12}, "electronic_permittivity_in_the_slab's_middle_in_r²SCAN": 12.3, "change_of_the_vacuum_level_from_the_clean_face's_in_r²SCAN_eV": -0.17}, "lines": [{"line": "Al 2p3/2", "atom": "Al1", "which_is": "Al in C2H6Al, bonded to 2 C, and to Ge of the surface", "atoms_like_it_with_itself": 1, "bond_lengths_ang": {"C": [1.95, 1.96], "surface Ge": [2.49]}, "height_over_the_clean_face's_outermost_heavy_atom_ang": 2.2, "binding_energy_eV": {"r²SCAN": 77.65, "HSE06": 77.6, "PBEsol": 77.57}, "shifts": [{"from": "free AlMe3's Al bonded to 3 C", "eV": {"r²SCAN": -1.69, "HSE06": -1.7, "PBEsol": -1.74}, "initial-state_part_in_r²SCAN_eV": 0.66, "final-state_part_in_r²SCAN_eV": -2.35}], "in_r²SCAN": {"bader_charge_without_and_with_the_hole_e": [2.16, 1.68], "species'_gain_of_bader_electrons_with_the_hole": 0.94, "correction_for_the_hole's_images_already_included_eV": 2.68}}, {"line": "C 1s", "atom": "C2", "which_is": "C in CH3, bonded to 3 H, and to Si of the surface", "atoms_like_it_with_itself": 1, "bond_lengths_ang": {"H": [1.09, 1.09, 1.09], "surface Si": [1.87]}, "height_over_the_clean_face's_outermost_heavy_atom_ang": 1.6, "binding_energy_eV": {"r²SCAN": 288.84, "HSE06": 288.84, "PBEsol": 288.82}, "shifts": [{"from": "free AlMe3's C bonded to 3 H and Al", "eV": {"r²SCAN": -0.62, "HSE06": -0.64, "PBEsol": -0.73}, "initial-state_part_in_r²SCAN_eV": 1.33, "final-state_part_in_r²SCAN_eV": -1.95}], "in_r²SCAN": {"bader_charge_without_and_with_the_hole_e": [-0.73, -1.43], "species'_gain_of_bader_electrons_with_the_hole": 0.28, "correction_for_the_hole's_images_already_included_eV": 2.6}}, {"line": "C 1s", "atom": "C3", "which_is": "C in C2H6Al, bonded to 3 H and Al", "atoms_like_it_with_itself": 2, "bond_lengths_ang": {"H": [1.09, 1.09, 1.1], "Al": [1.95]}, "height_over_the_clean_face's_outermost_heavy_atom_ang": 3.1, "binding_energy_eV": {"r²SCAN": 288.11, "HSE06": 288.12, "PBEsol": 288.17}, "shifts": [{"from": "free AlMe3's C bonded to 3 H and Al", "eV": {"r²SCAN": -1.34, "HSE06": -1.36, "PBEsol": -1.37}, "initial-state_part_in_r²SCAN_eV": 0.33, "final-state_part_in_r²SCAN_eV": -1.67}], "in_r²SCAN": {"bader_charge_without_and_with_the_hole_e": [-0.62, -1.36], "species'_gain_of_bader_electrons_with_the_hole": 0.21, "correction_for_the_hole's_images_already_included_eV": 2.94}}, {"line": "Si 2p3/2", "atom": "Si4", "which_is": "surface Si bonded to H, Si and Ge, and to C of the species", "atoms_like_it_with_itself": 1, "bond_lengths_ang": {"H": [1.53], "Si": [2.34], "Ge": [2.38], "species C": [1.87]}, "height_over_the_clean_face's_outermost_heavy_atom_ang": 0.1, "binding_energy_eV": {"r²SCAN": 104.66, "HSE06": 104.71, "PBEsol": 104.67}, "shifts": [{"from": "the substrate's own line", "eV": {"r²SCAN": 0.71, "HSE06": 0.71, "PBEsol": 0.59}, "initial-state_part_in_r²SCAN_eV": 0.28, "final-state_part_in_r²SCAN_eV": 0.43}], "in_r²SCAN": {"bader_charge_without_and_with_the_hole_e": [1.33, 0.3], "correction_for_the_hole's_images_already_included_eV": 2.41}}, {"line": "Ge 3d5/2", "atom": "Ge5", "which_is": "surface Ge bonded to H, Si and Ge, and to Al of the species", "atoms_like_it_with_itself": 1, "bond_lengths_ang": {"H": [1.55], "Si": [2.41], "Ge": [2.46], "species Al": [2.49]}, "height_over_the_clean_face's_outermost_heavy_atom_ang": 0.2, "binding_energy_eV": {"r²SCAN": 33.46, "HSE06": 33.52, "PBEsol": 33.52}, "shifts": [{"from": "the substrate's own line", "eV": {"r²SCAN": -0.17, "HSE06": -0.17, "PBEsol": -0.17}, "initial-state_part_in_r²SCAN_eV": -0.41, "final-state_part_in_r²SCAN_eV": 0.24}], "in_r²SCAN": {"bader_charge_without_and_with_the_hole_e": [-0.25, -0.5], "correction_for_the_hole's_images_already_included_eV": 2.41}}], "agreement_of_the_functionals": {"shifts_whose_sign_they_agree_on": 5, "shifts_whose_sign_they_disagree_on": 0, "their_mean_span": "0.06 eV, or 7% of the shifts' mean size"}, "clean_face's_top_atoms'_binding_energies_in_r²SCAN_eV": ["Ge bonded to H, 2 Ge and Si, 0.0 Å deep: 33.85", "Si bonded to H and 3 Ge, 0.0 Å deep: 104.17", "Ge bonded to H, 2 Si and Ge, 0.0 Å deep: 33.84", "Ge bonded to H and 3 Si, 0.0 Å deep: 33.86", "Si bonded to H, Si and 2 Ge, 0.1 Å deep: 104.14", "Si bonded to H, 2 Si and Ge, 0.1 Å deep: 104.13", "Ge bonded to Si and 3 Ge, 1.2 Å deep: 33.63", "Si bonded to Si and 3 Ge, 1.3 Å deep: 103.95"], "structure": {"about": "In Å, with z along the outward normal. The atoms with lines are numbered, and the rest of the species and the slab's nearest atoms follow.", "cell_ang": [[11.067, 0.0, 0.0], [0.0, 11.067, 0.0], [0.0, 0.0, 23.0]], "atoms": ["Al1 0.00 0.00 0.00", "C2 2.52 -2.58 -0.60", "C3 -0.88 -1.45 0.97", "Si4 1.77 -1.75 -2.10", "Ge5 -1.12 1.09 -1.93", "C 1.48 0.95 0.86", "H 1.09 1.77 1.46", "H 2.20 1.39 0.17", "H 2.02 0.29 1.54", "H 1.74 -3.10 -0.02", "H 3.00 -1.85 0.04", "H 3.26 -3.32 -0.89", "H -1.63 -1.02 1.65", "H -1.41 -2.17 0.35", "H -0.17 -1.99 1.60", "H 0.75 -0.76 -1.53", "H -2.20 2.18 -1.71", "H 4.78 -4.76 -0.77", "Si 0.43 -3.10 -3.47", "Ge 3.21 -0.35 -3.37", "Si -2.24 -0.40 -3.45", "H -1.03 -4.33 -0.76", "Ge 0.48 2.33 -3.33", "H -3.54 -1.86 -0.86", "H 4.55 1.24 -0.72", "H 2.07 3.75 -0.81", "Ge 5.16 -5.08 -2.22", "Ge 4.11 1.57 -2.16", "Si 2.37 3.31 -2.21", "Ge -1.42 -3.96 -2.20", "Si -3.17 -2.23 -2.25"]}, "run_times": ["the ground state of a slab in VASP, in PBEsol and then r²SCAN, with its answer to a field (93 atoms): 1,064 s on 16 vCPUs (AMD EPYC).", "the ground state of a slab in VASP, in PBEsol and then r²SCAN and then HSE06 (93 atoms): 1,252 s on 16 vCPUs (AMD EPYC).", "a core hole of a slab in VASP, in PBEsol and then r²SCAN, 5 runs (93 atoms): 343 to 544 s each on 16 vCPUs (AMD EPYC).", "a core hole of a slab in VASP, in PBEsol and then r²SCAN and then HSE06, 5 runs (93 atoms): 594 to 1,275 s each on 16 vCPUs (AMD EPYC, Intel Xeon)."]}